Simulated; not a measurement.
{"material": "amorphous Hf₆₇Zr₂₅Zn₈ oxide", "family": "optical oxide films and glasses", "design": {"base": "Hf", "second": "Zn", "second_percent": 8, "third": "Zr", "third_percent": 25, "fourth": null, "fourth_percent": 0}, "nominal_atomic_percent": {"Hf": 22.95, "O": 65.75, "Zn": 2.74, "Zr": 8.56}, "method": "One cell of this glass, which learned potentials quenched from the melt and DFT then relaxed. One cell's values scatter about the glass's. Springs kept the hot anions from pairing. So fast a quench leaves more disorder than a real glass has, and the composition may really crystallise or unmix. VASP then calculated the cells in r²SCAN+rVV10 at one k-point, without spin. A learned potential proposes how the ions follow a strain or a field, and directions in which it slides are pinned. That can leave one cell's modulus a fifth too high. The moduli are Voigt's averages, an upper bound. Neighbours are counted within 1.32 times the cation's usual distance to its three nearest anions, and their means are over the cations. The mean bond length averages each kind of bond's median. The formation energy is from the elements' crystals and molecules, with no correction. The electrons' responses are plain r²SCAN's. The spectrum is of independent electrons on a finer mesh, with the empty bands raised by HSE06's shift. Tauc's line is fitted where α is 30,000 to 200,000 per cm, and no gap is given where it ends well below the cells' lowest transitions. The index is at 633 nm, from ε∞ in a finite field, with that spectrum's dispersion.", "check_against_measurements": {"summary": "Against measurements on dense films and bulk glasses of oxides and oxynitrides, this method's mean error, and its root-mean-square error in a change, were: density 1% low and 5% (45 cases); Young's modulus 18% low and 21% (29 cases); index 1% high and 3% (34 cases); dielectric constant κ 3% low and 37% (76 cases); Tauc gap 13% low and 23% (31 cases, and 1 with no value). Over amorphous materials of all sorts, they were 1% high and 2% for 50 bond lengths, and 1% high and 13% for 53 coordination numbers. No formation energy or thermal conductivity was compared.", "properties": {"density": {"bar": "met", "least_change_taken_as_resolved": "12%"}, "Young's modulus": {"bar": "missed, with an error in a change of 21% (23% among films), against a bar of 11% and 64% for predicting no change", "least_change_taken_as_resolved": "26%"}, "refractive index": {"bar": "missed, with an error in a change of 4.1% among films, against a bar of 3.5% and 19% for predicting no change", "least_change_taken_as_resolved": "7%"}, "dielectric constant κ": {"bar": "missed, with an error in a change of 37% (45% among films), against a bar of 15% and 90% for predicting no change", "least_change_taken_as_resolved": "57%"}, "Tauc gap": {"bar": "missed, with an error in a change of 23%, against a bar of 9% and 39% for predicting no change", "least_change_taken_as_resolved": "26%"}, "mean bond length": {"bar": "missed, with an error in a change of 2.7% among films, against a bar of 2% and 22% for predicting no change", "least_change_taken_as_resolved": "4%"}, "mean coordination number": {"bar": "missed, with an error in a change of 13% (15% among films), against a bar of 10% and 69% for predicting no change", "least_change_taken_as_resolved": "17%"}}}, "atoms_in_the_cell": {"Hf": 23, "O": 65, "Zn": 3, "Zr": 8}, "density_g_per_cm3": 8.253, "youngs_modulus_gpa": 139.278, "mean_coordination": 6.382, "mean_bond_length_angstrom": 2.114, "formation_energy_ev_per_atom": -3.575, "static_dielectric_constant": 22.925, "refractive_index": 2.109, "tauc_gap_ev": 5.343, "bulk_modulus_gpa": 120.455, "shear_modulus_gpa": 53.27, "electronic_dielectric_constant": 4.313, "hse06_gap_between_levels_at_gamma_ev": 5.124, "failures": [], "structure_from_the_learned_potential": {"cubic_cell_side_angstrom": 10.719, "positions_angstrom": {"Hf": [[5.692, 9.853, 4.728], [7.106, 1.751, 0.385], [1.258, 0.496, 2.93], [10.634, 8.635, 8.352], [3.839, 1.942, 4.382], [7.255, 7.014, 2.914], [10.51, 8.273, 3.098], [10.517, 2.816, 0.234], [7.038, 5.386, 10.674], [7.913, 7.507, 6.263], [4.972, 9.985, 1.285], [2.774, 7.428, 3.655], [2.624, 5.169, 9.803], [2.488, 4.193, 6.296], [5.111, 9.073, 8.584], [1.839, 0.728, 8.269], [7.997, 3.106, 8.349], [10.108, 6.082, 0.355], [8.06, 9.012, 0.434], [9.139, 4.152, 2.99], [0.322, 6.415, 5.545], [2.084, 8.769, 0.564], [2.534, 8.713, 6.519]], "O": [[5.902, 5.919, 1.778], [3.334, 5.568, 2.743], [8.188, 7.097, 10.474], [1.176, 7.402, 7.249], [6.652, 1.617, 9.044], [0.625, 4.639, 6.842], [0.99, 9.988, 7.13], [9.292, 9.716, 9.667], [1.173, 1.712, 9.909], [6.514, 5.73, 6.263], [6.313, 8.466, 1.547], [5.063, 0.81, 5.559], [10.149, 10.3, 2.725], [8.774, 3.933, 6.706], [9.425, 6.478, 6.931], [3.766, 8.27, 2.035], [8.889, 1.9, 9.945], [9.034, 1.46, 7.302], [7.577, 10.532, 4.519], [3.574, 1.662, 9.04], [6.636, 9.77, 9.921], [0.791, 4.467, 9.969], [6.547, 7.738, 7.839], [9.392, 7.469, 4.647], [8.49, 5.571, 1.628], [10.439, 4.445, 4.496], [2.791, 0.004, 1.212], [1.24, 8.294, 4.914], [10.521, 1.518, 4.243], [6.234, 10.337, 7.361], [3.715, 2.428, 2.355], [8.664, 8.229, 2.251], [8.929, 2.485, 1.744], [1.135, 2.05, 1.624], [3.963, 7.654, 7.682], [6.626, 4.586, 8.83], [3.919, 8.588, 4.957], [2.47, 0.541, 4.425], [0.044, 4.472, 1.647], [1.219, 2.158, 6.984], [1.614, 9.11, 2.626], [6.463, 2.795, 6.904], [2.292, 3.376, 4.458], [8.978, 4.485, 9.861], [7.617, 0.177, 1.532], [5.007, 0.0, 3.139], [4.052, 9.098, 10.324], [8.88, 9.114, 7.183], [3.867, 2.728, 6.385], [5.135, 1.131, 0.5], [6.66, 7.952, 4.601], [0.176, 7.793, 1.054], [0.866, 6.497, 3.342], [5.357, 3.571, 4.052], [2.573, 6.842, 0.031], [2.508, 5.998, 5.368], [8.256, 2.728, 4.301], [10.607, 6.88, 9.337], [3.513, 4.948, 8.004], [1.314, 9.579, 9.603], [3.566, 3.96, 0.298], [3.588, 10.283, 7.605], [5.333, 6.374, 9.93], [6.449, 3.578, 0.906], [7.713, 5.3, 3.955]], "Zn": [[10.15, 5.269, 8.269], [4.589, 7.112, 0.79], [1.517, 4.56, 3.1]], "Zr": [[6.926, 3.944, 5.33], [4.698, 4.212, 2.203], [8.087, 10.672, 8.276], [5.04, 1.462, 7.525], [10.295, 2.72, 5.902], [8.671, 0.86, 3.335], [3.072, 1.857, 0.395], [5.353, 6.019, 7.89]]}}, "structure_relaxed_by_dft": {"cubic_cell_side_angstrom": 10.69, "positions_angstrom": {"Hf": [[5.67, 9.828, 4.74], [7.067, 1.744, 0.375], [1.27, 0.497, 2.915], [10.557, 8.541, 8.255], [3.831, 1.941, 4.368], [7.232, 7.004, 2.905], [10.471, 8.264, 3.112], [10.474, 2.795, 0.229], [7.033, 5.391, 10.654], [7.883, 7.473, 6.239], [4.974, 9.954, 1.288], [2.763, 7.422, 3.629], [2.603, 5.178, 9.771], [2.488, 4.18, 6.282], [5.095, 9.042, 8.567], [1.806, 0.675, 8.265], [7.967, 3.106, 8.323], [10.106, 6.081, 0.37], [8.079, 8.989, 0.432], [9.114, 4.149, 2.982], [0.324, 6.377, 5.529], [2.056, 8.765, 0.545], [2.528, 8.686, 6.497]], "O": [[5.884, 5.904, 1.77], [3.338, 5.559, 2.732], [8.208, 7.08, 10.426], [1.224, 7.35, 7.231], [6.617, 1.611, 9.014], [0.624, 4.613, 6.829], [0.944, 9.931, 7.092], [9.286, 9.67, 9.605], [1.129, 1.655, 9.894], [6.526, 5.713, 6.255], [6.312, 8.421, 1.504], [5.05, 0.822, 5.551], [10.131, 10.283, 2.695], [8.771, 3.97, 6.715], [9.461, 6.578, 7.005], [3.78, 8.28, 2.051], [8.849, 1.878, 9.9], [9.009, 1.475, 7.261], [7.556, 10.501, 4.5], [3.538, 1.651, 9.014], [6.642, 9.744, 9.885], [0.812, 4.394, 9.942], [6.535, 7.716, 7.816], [9.345, 7.394, 4.637], [8.472, 5.591, 1.639], [10.407, 4.449, 4.491], [2.766, 0.005, 1.206], [1.215, 8.263, 4.902], [10.502, 1.511, 4.226], [6.197, 10.303, 7.332], [3.699, 2.41, 2.347], [8.625, 8.241, 2.273], [8.891, 2.476, 1.736], [1.137, 2.072, 1.629], [3.962, 7.629, 7.653], [6.618, 4.585, 8.821], [3.906, 8.564, 4.939], [2.472, 0.52, 4.418], [0.04, 4.46, 1.646], [1.223, 2.132, 6.975], [1.617, 9.072, 2.626], [6.443, 2.812, 6.896], [2.27, 3.354, 4.446], [8.965, 4.462, 9.868], [7.581, 0.169, 1.52], [5.002, 0.002, 3.139], [4.031, 9.077, 10.3], [8.82, 9.118, 7.117], [3.874, 2.742, 6.362], [5.108, 1.134, 0.498], [6.633, 7.933, 4.596], [0.128, 7.831, 1.051], [0.852, 6.486, 3.305], [5.344, 3.547, 4.027], [2.553, 6.823, 0.088], [2.496, 5.976, 5.331], [8.248, 2.72, 4.305], [10.673, 6.823, 9.333], [3.498, 4.941, 7.985], [1.29, 9.519, 9.543], [3.557, 3.962, 0.285], [3.56, 10.245, 7.596], [5.331, 6.385, 9.9], [6.441, 3.579, 0.902], [7.68, 5.278, 3.939]], "Zn": [[10.125, 5.228, 8.264], [4.562, 7.095, 0.798], [1.52, 4.554, 3.081]], "Zr": [[6.903, 3.93, 5.305], [4.69, 4.193, 2.173], [8.058, 10.647, 8.256], [5.012, 1.47, 7.513], [10.271, 2.694, 5.9], [8.653, 0.862, 3.317], [3.046, 1.859, 0.387], [5.345, 5.997, 7.871]]}}, "run_times": ["melt and quench on the learned potential PET-MAD-S 1.6, 6 runs (99 to 102 atoms): 4,271 to 7,307 s each on 4 vCPUs (AMD EPYC, Intel Xeon).", "r²SCAN+rVV10 relaxation in VASP, 6 runs (99 to 102 atoms): 439 to 1,579 s each on 16 vCPUs (AMD EPYC, Intel Xeon).", "r²SCAN response to a field in VASP, 4 runs (99 to 102 atoms): 1,212 to 2,510 s each on 16 vCPUs (AMD EPYC, Intel Xeon).", "r²SCAN+rVV10 force constants in VASP, 4 runs (99 to 102 atoms): 917 to 1,096 s each on 16 vCPUs (AMD EPYC, Intel Xeon).", "r²SCAN+rVV10 elastic constants in VASP, 6 runs (99 to 102 atoms): 1,376 to 2,802 s each on 16 vCPUs (AMD EPYC, Intel Xeon).", "HSE06 levels in VASP, 4 runs (99 to 102 atoms): 227 to 376 s each on 16 vCPUs (AMD EPYC).", "r²SCAN optical spectrum in VASP, 4 runs (99 to 102 atoms): 839 to 1,146 s each on 16 vCPUs (AMD EPYC)."]}